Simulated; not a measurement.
{"formula": "CaCrO3", "space_group": "C2/c", "property": "relaxed structure and formation energy", "method": {"name": "r²SCAN+U (U = 1 eV on Cr)", "program": "dft", "known_error": "On oxides and halides with a U in our tests, it missed measured formation enthalpies by 0.03 eV per atom and volumes by 1% on average. Its competing phases and elements may have used any of our builds. Put on one zero, their energies agreed within 0.13 meV per atom in nine of ten, but about one magnetic run in fifty ended in another state."}, "notes": ["A learned potential took the relaxation's first steps, and DFT finished it. No distortion of lower symmetry was looked for, except any that an order of spins or orbitals brings, so the crystal may be unstable against one.", "The hull is built from a list of measured and predicted phases of these elements, in the same method. Most of those were relaxed by a learned potential and then loosely by DFT, which in a few left the potential's cell as it was.", "The energies of the metals with a U, and of O₂, F₂ and Cl₂, each have a shift that is fitted to measured formation enthalpies.", "A label such as O1 counts that element's sites, in the structure's order.", "The formation energy is relative to fcc Ca, Cr's fitted energy and O₂'s fitted energy.", "Its gap is called direct or indirect in the zone of the magnetic cell, which is twice as large as the crystal's primitive cell and folds its bands.", "r²SCAN+U can choose the wrong magnetic order, or give one to a crystal that really has none.", "With a U, an order of the d orbitals can distort a crystal far more than it really does."], "caution": "Some of these results are doubtful; see the notes after them.", "values": {"formation_energy_eV_per_atom": -2.629, "energy_above_hull_meV_per_atom": 56, "band_gap_eV": 0.36, "gap_is_direct": true, "least_direct_gap_eV": 0.36, "density_g_per_cm3": 4.44, "volume_Å3_per_atom": 10.48, "magnetic_order": "antiferromagnetic", "kind_of_order_is_decided_in_this_method": true, "net_moment_μB_per_formula_unit": 0.0, "dimensions_of_bonding": 3, "is_polar": false, "nearest_neighbours_Å": {"Cr–O": 1.88, "Ca–O": 2.34}, "neighbours": {"Ca": "11 O at 2.34 to 2.92 Å [1 more O at 3.02 Å]", "Cr": "6 O (4 at 1.88 and 2 at 1.95 Å) [CrO₆ octahedron]", "O1": "2 Cr at 1.88 Å (156° apart) and 3 Ca (1 at 2.34 and 2 at 2.70 Å)", "O2": "2 Cr at 1.88 and 1.95 Å (162° apart) and 4 Ca (2 at 2.38 to 2.45 and 2 at 2.82 to 2.92 Å)"}, "shortest_distances_of_other_pairs_Å": {"Ca–Cr": 3.21, "Cr–Cr": 3.67, "Ca–Ca": 3.67}, "lowest_mixture_of_other_formulas": [{"formula": "CaCr2O4", "space_group": "Pnma", "share_of_atoms": 0.467, "formation_energy_eV_per_atom": -2.708, "structure_is_from": "the Materials Project"}, {"formula": "CaCrO4", "space_group": "I4_1/amd", "share_of_atoms": 0.4, "formation_energy_eV_per_atom": -2.456, "structure_is_from": "the Materials Project"}, {"formula": "CaO", "space_group": "Fm-3m", "share_of_atoms": 0.133, "formation_energy_eV_per_atom": -3.293, "structure_is_from": "the Materials Project"}], "energy_above_that_mixture_meV_per_atom": 56}, "structure": {"cell": {"a": 9.036, "b": 5.354, "c": 5.335, "beta": 125.67}, "sites": [["Ca", "4e", 0, 0.2414, 0.25], ["Cr", "4c", 0.25, 0.25, 0], ["O", "4e", 0, 0.6779, 0.25], ["O", "8f", 0.2105, 0.0032, 0.6979]], "relaxed_in": "r²SCAN+U (U = 1 eV on Cr)", "before_relaxation": {"source": "a calculated one from the Open Quantum Materials Database", "space_group": "R-3c", "cell": {"a": 5.355, "c": 12.914}, "sites": [["Ca", "6a", 0, 0, 0.25], ["Cr", "6b", 0, 0, 0], ["O", "18e", 0.4278, 0, 0.25]]}}, "notes_on_the_results": {"notes": ["The crystal's relaxation began in space group R-3c with 10 atoms in the primitive cell, and didn't keep that symmetry.", "Through its 11 O, Ca shares faces with 4 Ca and 6 Cr, edges with 2 Ca and 2 Cr, and corners with 10 Ca. Through its 6 O, Cr shares faces with 6 Ca, edges with 2 Ca, and corners with 6 Cr (Cr–O–Cr 156 to 162°).", "Another structure of this formula, one from the Materials Project in space group Pnma, lies 11 meV per atom below the crystal. That structure has a formation energy of −2.639 eV per atom and 10.5 Å³ per atom, and is listed with 20 atoms in its primitive cell. On its own mesh of k-points, that structure's gap is 0.7 eV in r²SCAN+U (a full calculation may find another magnetic order, and a gap that differs by about 1 eV). The Materials Project or the COD lists a sample in that space group.", "Occupations of the d shells' natural orbitals, out of 1 for each spin, with U = 1 eV on Cr: Cr, majority 0.98, 0.95, 0.43, 0.38, 0.34 and minority 0.33, 0.31, 0.23, 0.18, 0.17.", "The electrons with a U may settle in several states, and this is the lowest that a search found in this cell. The orbitals with a U have less symmetry than the starting structure, and the atoms were free to follow.", "In our tests on oxides of tetravalent or pentavalent Cr, so narrow a gap in r²SCAN with a U was typically a quarter of HSE06's. So it may be several times too narrow, though the only one that we could set against measurement was too wide."]}, "run_times": {"relaxation_and_ground_state": ["The learned potential PET-OMat, first guess at the structure, which DFT may not use (10 atoms): 7 s on 4 vCPUs (Intel Xeon).", "r²SCAN+U single point, 18 runs: from 7 s (10 atoms, 108 k-points, spin-polarised) to 23 s (10 atoms, 6×6×6 k-mesh, spin-polarised, light settings) on 4 vCPUs (AMD EPYC), summing to 5.0 min.", "r²SCAN+U single point, 18 runs (spin-polarised): from 8 s (20 atoms, 96 k-points, light settings) to 20 s (20 atoms, 144 k-points, light settings) on 16 vCPUs (AMD EPYC), summing to 4.1 min.", "r²SCAN+U search for the lowest filling of the orbitals, 3 runs (spin-polarised, light settings): from 11 s (20 atoms, 12 k-points) to 2.6 min (10 atoms, 3×3×3 k-mesh) on 4 vCPUs (AMD EPYC), summing to 3.2 min.", "r²SCAN+U relaxation, 8 runs (spin-polarised): from 13 s (10 atoms, 192 k-points, 4 steps) to 51 s (10 atoms, 192 k-points, 14 steps) on 16 vCPUs (AMD EPYC), summing to 3.4 min.", "r²SCAN+U single point with band energies, 2 runs (20 atoms, 192 k-points, spin-polarised): 26 s (bands at 31 k-points) and 45 s (bands at 180 k-points) on 16 vCPUs (AMD EPYC).", "Together these used 2.9 vCPU-hours."]}}